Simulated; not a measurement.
{"formula": "SrLaCuSe2S", "space_group": "Cmcm", "property": "relaxed structure and formation energy", "method": {"name": "r²SCAN+rVV10", "program": "dft", "known_error": "On compounds with a large volume per atom in our tests, it missed measured formation enthalpies by 0.06 eV per atom and volumes by 1.7% on average. Its competing phases and elements may have used one too. Put on one zero, their energies agreed within 0.13 meV per atom in nine of ten, but about one magnetic run in fifty ended in another state."}, "notes": ["A learned potential took the relaxation's first steps, and DFT finished it. No distortion of lower symmetry was looked for, except any that an order of spins or orbitals brings, so the crystal may be unstable against one.", "The hull is built from a list of measured and predicted phases of these elements, in the same method. Most of those were relaxed by a learned potential and then loosely by DFT, which in a few left the potential's cell as it was.", "In our tests the cohesive energies of 22 transition metals missed by 0.4 eV per atom on average, and a compound carries its elements' errors in proportion.", "Our list of phases has no other structure of this formula, so none was compared.", "r²SCAN+rVV10 puts Cu's and Ag's filled d levels too high, so such a compound's gap is typically 0.6 to 1.1 eV too narrow, and can close."], "values": {"formation_energy_eV_per_atom": -1.87, "energy_above_hull_meV_per_atom": 30, "cohesive_energy_eV_per_atom": 5.0, "band_gap_eV": 1.47, "gap_is_direct": false, "least_direct_gap_eV": 1.74, "density_g_per_cm3": 5.36, "volume_Å3_per_atom": 24.8, "magnetic_order": "none", "dimensions_of_bonding": 3, "is_polar": false, "nearest_neighbours_Å": {"Cu–S": 2.45, "Cu–Se": 2.46, "La–S": 2.87, "Sr–S": 3.03}, "neighbours": {"Sr": "2 S at 3.03 Å, 6 Se (4 at 3.18 and 2 at 3.74 Å) and 3 Cu (1 at 3.53 and 2 at 3.74 Å)", "La": "2 S at 2.87 Å, 4 Se at 2.97 Å and 4 Cu at 3.43 Å [LaS₂Se₄ octahedron]", "Cu": "2 S at 2.45 Å, 2 Se at 2.46 Å and 4 La at 3.43 Å [CuS₂Se₂ tetrahedron, angles 99 to 115°]", "Se": "1 Cu at 2.46 Å, 2 La at 2.97 Å and 3 Sr (2 at 3.18 and 1 at 3.74 Å)", "S": "2 Cu at 2.45 Å (115° apart), 2 La at 2.87 Å and 2 Sr at 3.03 Å"}, "lowest_mixture_of_other_formulas": [{"formula": "LaCuSeS", "space_group": "P2_1/c", "share_of_atoms": 0.667, "formation_energy_eV_per_atom": -1.655, "structure_is_by_analogy": true}, {"formula": "SrSe", "space_group": "Fm-3m", "share_of_atoms": 0.333, "formation_energy_eV_per_atom": -2.388, "structure_is_from": "the Materials Project"}], "energy_above_that_mixture_meV_per_atom": 30}, "structure": {"cell": {"a": 4.136, "b": 13.277, "c": 10.838}, "sites": [["Sr", "4c", 0, 0.2622, 0.25], ["La", "4a", 0, 0, 0], ["Cu", "4c", 0, 0.5279, 0.25], ["Se", "8f", 0, 0.3523, 0.5773], ["S", "4c", 0, 0.9292, 0.25]], "relaxed_in": "r²SCAN+rVV10", "before_relaxation": {"source": "a calculated one from the Open Quantum Materials Database", "space_group": "Cmcm", "cell": {"a": 4.13, "b": 13.527, "c": 10.803}, "sites": [["Sr", "4c", 0, 0.2618, 0.25], ["La", "4a", 0, 0, 0], ["Cu", "4c", 0, 0.5283, 0.25], ["Se", "8f", 0, 0.3529, 0.5757], ["S", "4c", 0, 0.9288, 0.25]]}}, "notes_on_the_results": {"notes": ["Through its 6 Se and 2 S, Sr shares faces with 2 Sr, edges with 4 Sr, 6 La and 3 Cu, and corners with 4 La and 4 Cu. Through its 4 Se and 2 S, La shares edges with 6 Sr, 2 La and 4 Cu, and corners with 4 Sr and 2 La (La–S–La 142°). Through its 2 Se and 2 S, Cu shares edges with 3 Sr and 4 La, and corners with 4 Sr and 2 Cu (Cu–S–Cu 115°).", "The formation energy is relative to fcc Sr (ferromagnetic in r²SCAN+rVV10, unlike the real metal; the moments lower that metal by about 8 meV per Sr atom), double hcp La, fcc Cu, trigonal Se and orthorhombic S₈.", "No moments survive from a start with parallel spins.", "The band gap is indirect, from Γ to the zone-boundary point k = (0, 1, 0). The least direct gap lies at the zone-boundary point k = (0, 1, 0). Here k is in the reciprocal axes of the conventional cell."]}, "run_times": {"relaxation_and_ground_state": ["The learned potential PET-MAD, first guess at the structure, which DFT may not use (12 atoms): 11 s on 4 vCPUs (Intel Xeon).", "r²SCAN+rVV10 single point, 2 runs (12 atoms): 18 s (48 k-points, spin-polarised) and 23 s (144 k-points) on 4 vCPUs (AMD EPYC).", "r²SCAN+rVV10 relaxation (12 atoms, 48 k-points, 6 steps): 13 s on 16 vCPUs (AMD EPYC).", "r²SCAN+rVV10 single point with band energies (12 atoms, 48 k-points, bands at 52 k-points): 10 s on 16 vCPUs (AMD EPYC).", "r²SCAN+rVV10 single point with band energies (12 atoms, 48 k-points, bands at 8 k-points): 13 s on 4 vCPUs (AMD EPYC).", "Together these used 10 vCPU-minutes."]}}